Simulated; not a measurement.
{"formula": "C20H12FeN8Pt", "space_group": "P-1", "property": "one free layer's structure and bands, and the energy to peel it off the crystal", "method": {"name": "r²SCAN+rVV10, with HSE06 for the gap that is marked so", "program": "dft", "known_error": "In our tests its exfoliation energies lay within the wide scatter of measurements for three crystals and 35% under the one measurement for a fourth, the gaps of 11 monolayers were on average a fifth narrower than tunnelling spectra give on a substrate (which itself narrows them), and the ionisation energies of three dichalcogenides were within 0.15 eV of the usual values on a substrate, so that with the narrow gaps their affinities came out 0.4 to 0.6 eV too large, while wide-gap BN's ionisation energy was 1.5 eV too small. Those tests were all without HSE06."}, "notes": ["The layer's other figures leave out spin–orbit coupling.", "The shortest contact between the crystal's layers is H–H.", "The layer was relaxed with about 14 Å of vacuum between its images, keeping its symmetry, and wasn't tested for distortions or unstable vibrations. Its cell is converged to about 0.3% by its stress, with any steps made between relaxations in fixed cells.", "The space group and the ground state are the bulk crystal's, as are the sizes of the errors in the later notes, though their warnings about the method hold for the layer too.", "The remaining notes are on the crystal's structure and ground state.", "The gap in r²SCAN+rVV10 is typically 20 to 30% too narrow, by our tests."], "caution": "Some of these results are doubtful; see the notes after them.", "structure": {"free_layer": {"layer_group_in_its_standard_setting": "p-1", "cell": {"a": 6.952, "b": 7.148, "gamma": 90.51}, "columns": ["element", "x", "y", "height_Å"], "atoms": [["Fe", 0.0, 0.0, 0.0], ["Pt", 0.5, 0.5, 0.0], ["C", 0.3871, 0.2129, -6.154], ["C", 0.2054, 0.149, -5.842], ["C", 0.5315, 0.223, -5.165], ["C", 0.1637, 0.0963, -4.518], ["C", 0.9799, 0.0395, -4.059], ["C", 0.4959, 0.1669, -3.873], ["C", 0.3094, 0.1041, -3.534], ["C", 0.2557, 0.0568, -2.22], ["C", 0.7058, 0.6865, -0.323], ["C", 0.689, 0.2972, -0.18], ["C", 0.311, 0.7028, 0.18], ["C", 0.2942, 0.3135, 0.323], ["C", 0.7443, 0.9432, 2.22], ["C", 0.6906, 0.8959, 3.534], ["C", 0.5041, 0.8331, 3.873], ["C", 0.0201, 0.9605, 4.059], ["C", 0.8363, 0.9037, 4.518], ["C", 0.4684, 0.777, 5.165], ["C", 0.7946, 0.851, 5.842], ["C", 0.6129, 0.7871, 6.154], ["N", 0.9354, 0.0085, -2.809], ["N", 0.0757, 0.0209, -1.871], ["N", 0.8233, 0.8024, -0.374], ["N", 0.8031, 0.1799, -0.23], ["N", 0.1969, 0.8201, 0.23], ["N", 0.1767, 0.1976, 0.374], ["N", 0.9243, 0.9791, 1.871], ["N", 0.0646, 0.9915, 2.809], ["H", 0.42, 0.2572, -7.165], ["H", 0.0933, 0.1416, -6.594], ["H", 0.6723, 0.2777, -5.431], ["H", 0.8615, 0.0226, -4.758], ["H", 0.6065, 0.1722, -3.109], ["H", 0.3612, 0.0555, -1.426], ["H", 0.6388, 0.9445, 1.426], ["H", 0.3935, 0.8278, 3.109], ["H", 0.1385, 0.9774, 4.758], ["H", 0.3277, 0.7223, 5.431], ["H", 0.9067, 0.8584, 6.594], ["H", 0.58, 0.7428, 7.165]], "relaxed_in": "r²SCAN+rVV10"}, "bulk_crystal": {"cell": {"a": 7.058, "b": 7.068, "c": 9.916, "alpha": 72.4, "beta": 74.95, "gamma": 89.86}, "sites": [["Fe", "1a", 0, 0, 0], ["Pt", "1e", 0.5, 0.5, 0], ["C", "2i", 0.0571, 0.2393, 0.4907], ["C", "2i", 0.0802, 0.6138, 0.7109], ["C", "2i", 0.0805, 0.3221, 0.3391], ["C", "2i", 0.1308, 0.7806, 0.4091], ["C", "2i", 0.1407, 0.8612, 0.2589], ["C", "2i", 0.213, 0.1738, 0.5536], ["C", "2i", 0.2677, 0.6332, 0.6109], ["C", "2i", 0.295, 0.7168, 0.4618], ["C", "2i", 0.3057, 0.6997, 0.9762], ["C", "2i", 0.3188, 0.3063, 0.9777], ["N", "2i", 0.0161, 0.0916, 0.7896], ["N", "2i", 0.188, 0.8145, 0.9733], ["N", "2i", 0.1968, 0.1073, 0.6946], ["N", "2i", 0.2033, 0.1929, 0.974], ["H", "2i", 0.0635, 0.5477, 0.8275], ["H", "2i", 0.2254, 0.3368, 0.2626], ["H", "2i", 0.2803, 0.8841, 0.176], ["H", "2i", 0.3602, 0.178, 0.4828], ["H", "2i", 0.3908, 0.5798, 0.6544], ["H", "2i", 0.439, 0.7348, 0.3838]], "relaxed_in": "r²SCAN+rVV10", "starting_structure": "a measured one from the Crystallography Open Database"}}, "values": {"exfoliation_energy_meV_per_Å2": 35.0, "exfoliation_energy_meV_per_atom": 42, "layer_band_gap_eV": 1.39, "layer_gap_is_direct": true, "layer_valence_top_at": "Γ", "layer_conduction_bottom_at": "Γ", "layer_band_gap_hse06_eV": 2.59, "layer_band_gap_with_spin_orbit_eV": 1.35, "layer_ionisation_energy_eV": 3.3, "layer_electron_affinity_eV": 1.92, "layer_magnetic_order": "none", "layer_thickness_between_outermost_nuclei_Å": 14.33, "layer_strain_when_freed_percent": {"least": -1.5, "greatest": 1.2}, "layer_spacing_in_the_crystal_Å": 9.1, "shortest_contact_between_layers_Å": 2.61}, "ground_state": {"method": "r²SCAN+rVV10", "program": "dft", "energy_above_hull_meV_per_atom": 250, "magnetic_order": "none"}, "notes_on_the_results": {"notes": ["The layer changes its shape when it's freed, with atoms moving by up to 1.2 Å.", "Where the edges lie is less sure than the gap, since other valleys may come close.", "In HSE06, by the DFT code, at the same positions and without spin–orbit coupling, the layer's gap is 2.59 eV, direct or nearly so. If this gap lies between the filled and the empty d levels of Fe, HSE06 may overstate it, since in pyrite it sets such levels over 1 eV farther apart than GW does (Zhang and Jiang, 2021, Front. Chem. 9, 747972). The crystal's gap in HSE06 is 2.92 eV.", "In the DFT code's r²SCAN+rVV10, the layer's gap is 1.35 eV with spin–orbit coupling and 1.39 eV without."]}, "run_times": {"this_property": ["r²SCAN+rVV10 single point, 6 runs (42 atoms): from 13 s (48 k-points) to 19 s (16 k-points, cell with vacuum) on 16 vCPUs (AMD EPYC), summing to 96 s.", "r²SCAN+rVV10 relaxation in a fixed cell, 6 runs (42 atoms, 16 k-points, cell with vacuum): from 39 s (7 steps) to 87 s (19 steps) on 16 vCPUs (AMD EPYC), summing to 5.6 min.", "r²SCAN+rVV10 single point with band energies, 4 runs (42 atoms, cell with vacuum): from 24 s (16 k-points, bands at 14 k-points) to 31 s (16 k-points, bands at 40 k-points) on 16 vCPUs (AMD EPYC), summing to 1.8 min.", "HSE06 single point with band energies, 2 runs (42 atoms): 41 s (30 k-points, bands at 2 k-points) and 2.3 min (9 k-points, bands at 3 k-points, cell with vacuum) on 32 vCPUs (AMD EPYC).", "r²SCAN+rVV10+SOC single point with band energies (42 atoms, 9 k-points, bands at 11 k-points, cell with vacuum): 54 s on 16 vCPUs (AMD EPYC).", "Together these used 4.2 vCPU-hours."]}}